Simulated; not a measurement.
{"formula": "NiCr3P6Te2O24", "space_group": "P1", "property": "relaxed structure and formation energy", "method": {"name": "r²SCAN+U (U = 2.4 eV on Ni and 1 eV on Cr)", "program": "dft", "known_error": "On oxides and halides with a U in our tests, it missed measured formation enthalpies by 0.03 eV per atom and volumes by 1% on average. Its competing phases and elements may have used any of our builds. Put on one zero, their energies agreed within 0.13 meV per atom in nine of ten, but about one magnetic run in fifty ended in another state."}, "notes": ["A learned potential took the relaxation's first steps, and DFT finished it. No distortion of lower symmetry was looked for, except any that an order of spins or orbitals brings, so the crystal may be unstable against one.", "The values with spin–orbit coupling rest on a further run, with no atom moved and the spins started along c. All the others leave it out.", "The hull is built from a list of measured and predicted phases of these elements, in the same method. Most of those were relaxed by a learned potential and then loosely by DFT, which in a few left the potential's cell as it was.", "The energies of the metals with a U, and of O₂, F₂ and Cl₂, each have a shift that is fitted to measured formation enthalpies.", "A label such as Cr1 counts that element's sites, in the structure's order.", "In our tests on oxides, the gap in r²SCAN with a U missed measured ones by 0.5 eV on average, and was about as often too wide as too narrow.", "With spin–orbit coupling a gap in r²SCAN+U is usually too narrow, so it needn't be nearer the real one than the gap without.", "r²SCAN+U can choose the wrong magnetic order, or give one to a crystal that really has none."], "caution": "Some of these results are doubtful; see the notes after them.", "values": {"formation_energy_eV_per_atom": -2.109, "energy_above_hull_meV_per_atom": 92, "band_gap_eV": 1.35, "gap_is_direct": false, "least_direct_gap_eV": 1.68, "density_g_per_cm3": 3.84, "volume_Å3_per_atom": 12.5, "magnetic_order": "ferrimagnetic", "kind_of_order_is_decided_in_this_method": false, "net_moment_μB_per_formula_unit": 2.0, "formation_energy_with_spin_orbit_eV_per_atom": -2.107, "band_gap_with_spin_orbit_eV": 1.24, "dimensions_of_bonding": 3, "is_polar": true, "nearest_neighbours_Å": {"P–O": 1.49, "Cr–O": 1.89, "Ni–O": 1.9, "Te–O": 1.97}, "neighbours": {"Ni": "6 O at 1.90 to 2.25 Å [NiO₆ octahedron, uneven bonds, angles 70 to 109°]", "Cr1 and Cr3": "6 O at 1.93 to 2.06 Å [CrO₆ octahedron, angles 81 to 100°]", "Cr2": "6 O at 1.89 to 2.04 Å [CrO₆ octahedron, angles 76 to 102°]", "P1, P2, P3, P4, P5 and P6": "4 O at 1.49 to 1.65 Å", "Te1": "3 O (2 at 1.97 and 1 at 1.98 Å) [TeO₃ trigonal pyramid]", "Te2": "2 O at 2.06 Å (75° apart)", "O1, O3, O6, O7, O8, O9, O10, O11, O12, O13, O15, O16, O18, O20, O23 and O24": "1 P at 1.50 to 1.56 Å and 1 Cr at 1.89 to 2.06 Å (P–O–Cr 132 to 159°)", "O2, O5 and O21": "1 P at 1.63 to 1.64 Å, 1 Te at 1.97 to 1.98 Å and 1 Ni at 2.15 to 2.25 Å", "O4, O19 and O22": "1 P at 1.49 to 1.50 Å and 1 Ni at 1.90 to 1.93 Å (P–O–Ni 135 to 148°)", "O14 and O17": "1 P at 1.63 to 1.65 Å, 1 Cr at 2.03 to 2.04 Å and 1 Te at 2.06 Å"}, "lowest_mixture_of_other_formulas": [{"formula": "CrPO4", "space_group": "Imma", "share_of_atoms": 0.458, "formation_energy_eV_per_atom": -2.47, "structure_is_from": "the Materials Project"}, {"formula": "P2Te2O9", "space_group": "Cc", "share_of_atoms": 0.316, "formation_energy_eV_per_atom": -1.856, "structure_is_from": "the Materials Project"}, {"formula": "Ni2P2O7", "space_group": "P2_1/c", "share_of_atoms": 0.153, "formation_energy_eV_per_atom": -2.1, "structure_is_from": "the Materials Project"}, {"formula": "Cr2P4O13", "space_group": "P2_1/c", "share_of_atoms": 0.066, "formation_energy_eV_per_atom": -2.445, "structure_is_from": "the Materials Project"}, {"formula": "Te", "share_of_atoms": 0.007}], "energy_above_that_mixture_meV_per_atom": 92}, "structure": {"cell": {"a": 8.428, "b": 8.441, "c": 8.728, "alpha": 61.32, "beta": 62.02, "gamma": 60.13}, "sites": [["Ni", "1a", 0, 0, 0], ["Cr", "1a", 0.2911, 0.3028, 0.1046], ["Cr", "1a", 0.5023, 0.5091, 0.4824], ["Cr", "1a", 0.7999, 0.7982, 0.5891], ["P", "1a", 0.1299, 0.691, 0.7733], ["P", "1a", 0.1868, 0.6121, 0.2889], ["P", "1a", 0.4138, 0.1146, 0.7849], ["P", "1a", 0.6027, 0.9144, 0.2845], ["P", "1a", 0.6921, 0.4092, 0.7754], ["P", "1a", 0.9037, 0.2018, 0.2738], ["Te", "1a", 0.1337, 0.1391, 0.5922], ["Te", "1a", 0.6603, 0.6415, 0.0678], ["O", "1a", 0.0444, 0.258, 0.2851], ["O", "1a", 0.0632, 0.9091, 0.7724], ["O", "1a", 0.1394, 0.5521, 0.9618], ["O", "1a", 0.1765, 0.7639, 0.1061], ["O", "1a", 0.258, 0.0631, 0.7721], ["O", "1a", 0.2586, 0.4065, 0.2815], ["O", "1a", 0.3222, 0.6723, 0.6264], ["O", "1a", 0.3362, 0.1469, 0.965], ["O", "1a", 0.341, 0.6211, 0.3321], ["O", "1a", 0.3995, 0.0584, 0.283], ["O", "1a", 0.4299, 0.2873, 0.6161], ["O", "1a", 0.5441, 0.3397, 0.9438], ["O", "1a", 0.5971, 0.9344, 0.7808], ["O", "1a", 0.6056, 0.7201, 0.283], ["O", "1a", 0.6182, 0.8718, 0.467], ["O", "1a", 0.6919, 0.4278, 0.5944], ["O", "1a", 0.7008, 0.3879, 0.2828], ["O", "1a", 0.7012, 0.5834, 0.7813], ["O", "1a", 0.7579, 0.9614, 0.1134], ["O", "1a", 0.8644, 0.0345, 0.4407], ["O", "1a", 0.9064, 0.2465, 0.7782], ["O", "1a", 0.9513, 0.1934, 0.0896], ["O", "1a", 0.9728, 0.694, 0.7327], ["O", "1a", 0.9979, 0.6327, 0.4451]], "relaxed_in": "r²SCAN+U (U = 2.4 eV on Ni and 1 eV on Cr)", "before_relaxation": {"source": "a calculated one from the Alexandria database", "space_group": "R3", "cell": {"a": 8.641, "c": 21.852}, "sites": [["Ni", "3a", 0, 0, 0], ["Cr", "3a", 0, 0, 0.1992], ["Cr", "3a", 0, 0, 0.4934], ["Cr", "3a", 0, 0, 0.7031], ["P", "9b", 0.0421, 0.6679, 0.763], ["P", "9b", 0.047, 0.3781, 0.2615], ["Te", "3a", 0, 0, 0.3511], ["Te", "3a", 0, 0, 0.859], ["O", "9b", 0.0001, 0.1977, 0.6543], ["O", "9b", 0.0104, 0.2015, 0.5361], ["O", "9b", 0.0102, 0.7992, 0.0366], ["O", "9b", 0.0129, 0.8335, 0.7667], ["O", "9b", 0.0174, 0.1846, 0.2625], ["O", "9b", 0.1386, 0.6735, 0.8219], ["O", "9b", 0.1704, 0.6824, 0.0969], ["O", "9b", 0.1716, 0.4865, 0.5915]]}}, "notes_on_the_results": {"notes": ["The crystal's relaxation moved far from the starting structure.", "The crystal's relaxation began in space group R3 with 36 atoms in the primitive cell, and didn't keep that symmetry.", "Through its 6 O, Ni shares a face with 1 Te, and corners with 6 P. Through their 6 O, Cr1 and Cr3 each share corners with 6 P. Through its 6 O, Cr2 shares an edge with 1 Te, and corners with 6 P. Through their 4 O, P1 and P3 to P6 each share corners with 1 Ni, 3 Cr and 1 Te. Through its 4 O, P2 shares corners with 1 Ni and 3 Cr. Through its 3 O, Te1 shares a face with 1 Ni, and corners with 3 P. Through its 2 O, Te2 shares an edge with 1 Cr, and corners with 2 P.", "The formation energy is relative to Ni's fitted energy, Cr's fitted energy, black P (measured enthalpies usually start from red P or else from white P, which lies higher), trigonal Te and O₂'s fitted energy.", "No other structure of this formula was found to lie lower.", "The magnetic order is undecided, since the lowest states are too close to rank with confidence.", "The starting structure's symmetry leaves electrons in a partly filled degenerate level, so strains that split it were tried too, and led to this state.", "Occupations of the d shells' natural orbitals, out of 1 for each spin, with U = 1 eV on Cr and 2.4 eV on Ni: Ni, majority 1.00 × 3, 0.99 × 2 and minority 1.00 × 2, 0.99, 0.12, 0.11; Cr3, majority 0.98, 0.97 × 2, 0.28, 0.26 and minority 0.22, 0.21, 0.09, 0.08 × 2; Cr2, majority 0.98, 0.97, 0.96, 0.29, 0.27 and minority 0.24, 0.22, 0.10, 0.09, 0.08; Cr1, majority 0.98, 0.97 × 2, 0.27, 0.26 and minority 0.22, 0.21, 0.08 × 3.", "The band gap runs from the top of the valence bands at the zone-boundary point k = (0.5, 0, 0.5) in the majority spin to the bottom of the conduction bands at the zone-boundary point k = (0.5, 0, 0.5) in the other. The least direct gap within one spin lies at Γ. Here k is in the reciprocal axes of the conventional cell.", "Its band edges weren't searched for again with spin–orbit coupling, so its gap with that may be too wide."]}, "run_times": {"relaxation_and_ground_state": ["The learned potential PET-OMat, first guess at the structure, which DFT may not use (36 atoms): 17 s on 4 vCPUs (AMD EPYC).", "r²SCAN+U single point, 60 runs (spin-polarised): from 11 s (36 atoms, 3×3×3 k-mesh) to 7.8 min (72 atoms, 32 k-points, light settings) on 16 vCPUs (AMD EPYC), summing to 88 min.", "r²SCAN+U search for the lowest filling of the orbitals (36 atoms, 9 k-points, spin-polarised, light settings): 3.1 min on 4 vCPUs (AMD EPYC).", "r²SCAN+U relaxation, 10 runs (spin-polarised): from 77 s (36 atoms, 3×3×3 k-mesh, 8 steps) to 8.1 min (72 atoms, 24 k-points, 13 steps) on 16 vCPUs (AMD EPYC), summing to 45 min.", "r²SCAN+U single point, 2 runs (light settings): 24 s (36 atoms, 4×4×4 k-mesh) and 3.7 min (72 atoms, 32 k-points, spin-polarised) on 16 vCPUs (AMD EPYC).", "r²SCAN+U single point with band energies, 3 runs (36 atoms, spin-polarised): from 46 s (3×3×3 k-mesh, bands at 20 k-points) to 3.4 min (108 k-points, bands at 121 k-points) on 16 vCPUs (AMD EPYC), summing to 6.3 min.", "r²SCAN+U+SOC single point with band energies (36 atoms, 3×3×3 k-mesh, bands at 20 k-points): 2.0 min on 16 vCPUs (AMD EPYC).", "Together these used 39 vCPU-hours."]}}